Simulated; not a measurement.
{"formula": "MgZr(SO4)3", "space_group": "R3c", "property": "Raman spectrum", "method": {"name": "harmonic modes at Γ, from force constants, Born charges and Raman tensors by perturbation theory in r²SCAN, with Placzek's formula for a powder's areas at 532 nm and 300 K, off resonance", "program": "The DFT code, with our own scripts for the modes, their symmetries and their areas", "known_error": "In our tests on 40 insulators, half of 110 measured Raman lines were met within 1.4%, and nine in ten within 7%; the line of largest area was the one that is measured strongest in 8 of 10 crystals (whose spectra we took from memory), and no efficiency was set against a measured one."}, "notes": ["Strongest means of largest area. Widths aren't calculated, and a narrow line may stand taller.", "Only a few kinds of bond are examined in naming a mode's motion, so it may also stretch others.", "Polar modes are given at their transverse frequencies, with only the Raman area that is scattered within about 15 cm⁻¹ of those. Their longitudinal and oblique waves scatter at other frequencies, and are left out of the lines, the total and the shares.", "Stability away from Γ wasn't calculated.", "The remaining notes are on the crystal's structure and ground state.", "The gap in r²SCAN is typically 20 to 30% too narrow, by our tests."], "caution": "Some of these results are doubtful; see the notes after them.", "values": {"lines_allowed_by_symmetry": 49, "strongest_line_cm-1": 952, "strongest_line_percent_of_area": 18, "strongest_line_efficiency_1e-9_per_cm_per_sr": 52, "total_efficiency_1e-9_per_cm_per_sr": 290, "lines": [{"frequency_cm-1": 24, "symmetry": "E", "area_percent_of_strongest": null, "kinetic_energy_and_motion": "O 93%; turns SO₄ groups"}, {"frequency_cm-1": 79, "symmetry": "E", "area_percent_of_strongest": 4, "kinetic_energy_and_motion": "O 88%; turns SO₄ groups"}, {"frequency_cm-1": 100, "symmetry": "A1", "area_percent_of_strongest": 11, "kinetic_energy_and_motion": "O 88%; turns SO₄ groups"}, {"frequency_cm-1": 100, "symmetry": "E", "area_percent_of_strongest": 5, "kinetic_energy_and_motion": "O 91%; turns SO₄ groups"}, {"frequency_cm-1": 112, "symmetry": "E", "area_percent_of_strongest": 1, "kinetic_energy_and_motion": "O 68%, S 26%; shifts SO₄ groups"}, {"frequency_cm-1": 116, "symmetry": "A1", "area_percent_of_strongest": 3, "kinetic_energy_and_motion": "O 95%; turns SO₄ groups"}, {"frequency_cm-1": 131, "symmetry": "A1", "area_percent_of_strongest": 27, "kinetic_energy_and_motion": "O 58%, S 23%, Zr 19%; shifts SO₄ groups"}, {"frequency_cm-1": 135, "symmetry": "E", "area_percent_of_strongest": 10, "kinetic_energy_and_motion": "O 46%, Zr 33%, S 19%"}, {"frequency_cm-1": 144, "symmetry": "A1", "area_percent_of_strongest": 34, "kinetic_energy_and_motion": "O 58%, S 28%; shifts SO₄ groups"}, {"frequency_cm-1": 146, "symmetry": "E", "area_percent_of_strongest": 5, "kinetic_energy_and_motion": "O 73%, S 16%"}, {"frequency_cm-1": 160, "symmetry": "E", "area_percent_of_strongest": 6, "kinetic_energy_and_motion": "O 87%; turns SO₄ groups"}, {"frequency_cm-1": 169, "symmetry": "E", "area_percent_of_strongest": 7, "kinetic_energy_and_motion": "O 76%, S 18%"}, {"frequency_cm-1": 191, "symmetry": "E", "area_percent_of_strongest": 13, "kinetic_energy_and_motion": "O 90%; turns SO₄ groups"}, {"frequency_cm-1": 195, "symmetry": "E", "area_percent_of_strongest": 1, "kinetic_energy_and_motion": "O 77%, S 21%; shifts SO₄ groups"}, {"frequency_cm-1": 202, "symmetry": "A1", "area_percent_of_strongest": 5, "kinetic_energy_and_motion": "O 85%; turns SO₄ groups"}, {"frequency_cm-1": 247, "symmetry": "E", "area_percent_of_strongest": 17, "kinetic_energy_and_motion": "O 48%, Zr 41%"}, {"frequency_cm-1": 273, "symmetry": "E", "area_percent_of_strongest": 13, "kinetic_energy_and_motion": "O 62%, Zr 25%"}, {"frequency_cm-1": 285, "symmetry": "A1", "area_percent_of_strongest": 7, "kinetic_energy_and_motion": "O 66%, Zr 31%"}, {"frequency_cm-1": 294, "symmetry": "E", "area_percent_of_strongest": 7, "kinetic_energy_and_motion": "O 61%, Zr 32%"}, {"frequency_cm-1": 315, "symmetry": "E", "area_percent_of_strongest": 28, "kinetic_energy_and_motion": "Mg 78%; stretches Mg–O"}, {"frequency_cm-1": 334, "symmetry": "A1", "area_percent_of_strongest": 2, "kinetic_energy_and_motion": "Mg 69%, O 30%; stretches Mg–O"}, {"frequency_cm-1": 338, "symmetry": "E", "area_percent_of_strongest": 2, "kinetic_energy_and_motion": "Mg 65%, O 32%; stretches Mg–O"}, {"frequency_cm-1": 417, "symmetry": "E", "area_percent_of_strongest": 2, "kinetic_energy_and_motion": "O 99%; bends SO₄ groups"}, {"frequency_cm-1": 435, "symmetry": "E", "area_percent_of_strongest": 6, "kinetic_energy_and_motion": "O 97%; bends SO₄ groups"}, {"frequency_cm-1": 439, "symmetry": "E", "area_percent_of_strongest": 2, "kinetic_energy_and_motion": "O 98%; bends SO₄ groups"}, {"frequency_cm-1": 441, "symmetry": "A1", "area_percent_of_strongest": 22, "kinetic_energy_and_motion": "O 98%; bends SO₄ groups"}, {"frequency_cm-1": 448, "symmetry": "A1", "area_percent_of_strongest": "<1", "kinetic_energy_and_motion": "O 98%; bends SO₄ groups"}, {"frequency_cm-1": 453, "symmetry": "E", "area_percent_of_strongest": 8, "kinetic_energy_and_motion": "O 97%; bends SO₄ groups"}, {"frequency_cm-1": 576, "symmetry": "E", "area_percent_of_strongest": 3, "kinetic_energy_and_motion": "O 72%, S 27%; bends SO₄ groups"}, {"frequency_cm-1": 589, "symmetry": "A1", "area_percent_of_strongest": 1, "kinetic_energy_and_motion": "O 67%, S 29%; bends SO₄ groups"}, {"frequency_cm-1": 595, "symmetry": "E", "area_percent_of_strongest": 2, "kinetic_energy_and_motion": "O 70%, S 26%; bends SO₄ groups"}, {"frequency_cm-1": 613, "symmetry": "E", "area_percent_of_strongest": "<1", "kinetic_energy_and_motion": "O 58%, S 42%; bends SO₄ groups"}, {"frequency_cm-1": 628, "symmetry": "A1", "area_percent_of_strongest": 6, "kinetic_energy_and_motion": "O 64%, S 31%; bends SO₄ groups"}, {"frequency_cm-1": 629, "symmetry": "E", "area_percent_of_strongest": "<1", "kinetic_energy_and_motion": "O 63%, S 32%; bends SO₄ groups"}, {"frequency_cm-1": 652, "symmetry": "A1", "area_percent_of_strongest": 8, "kinetic_energy_and_motion": "O 67%, S 33%; bends SO₄ groups"}, {"frequency_cm-1": 654, "symmetry": "E", "area_percent_of_strongest": 6, "kinetic_energy_and_motion": "O 68%, S 30%; bends SO₄ groups"}, {"frequency_cm-1": 670, "symmetry": "E", "area_percent_of_strongest": "<1", "kinetic_energy_and_motion": "O 70%, S 27%; bends SO₄ groups"}, {"frequency_cm-1": 952, "symmetry": "E", "area_percent_of_strongest": 100, "kinetic_energy_and_motion": "O 65%, S 35%; stretches S–O antisymmetrically"}, {"frequency_cm-1": 956, "symmetry": "E", "area_percent_of_strongest": 9, "kinetic_energy_and_motion": "O 57%, S 42%; stretches S–O antisymmetrically"}, {"frequency_cm-1": 960, "symmetry": "A1", "area_percent_of_strongest": 6, "kinetic_energy_and_motion": "O 58%, S 41%; stretches S–O antisymmetrically"}, {"frequency_cm-1": 1023, "symmetry": "E", "area_percent_of_strongest": 12, "kinetic_energy_and_motion": "O 86%; stretches S–O"}, {"frequency_cm-1": 1045, "symmetry": "E", "area_percent_of_strongest": 26, "kinetic_energy_and_motion": "O 88%; stretches S–O"}, {"frequency_cm-1": 1091, "symmetry": "A1", "area_percent_of_strongest": 16, "kinetic_energy_and_motion": "O 98%; stretches S–O symmetrically"}, {"frequency_cm-1": 1178, "symmetry": "E", "area_percent_of_strongest": 33, "kinetic_energy_and_motion": "O 74%, S 26%; stretches S–O"}, {"frequency_cm-1": 1193, "symmetry": "E", "area_percent_of_strongest": 10, "kinetic_energy_and_motion": "O 71%, S 29%; stretches S–O antisymmetrically"}, {"frequency_cm-1": 1263, "symmetry": "A1", "area_percent_of_strongest": 39, "kinetic_energy_and_motion": "O 64%, S 36%; stretches S–O antisymmetrically"}, {"frequency_cm-1": 1268, "symmetry": "E", "area_percent_of_strongest": 15, "kinetic_energy_and_motion": "O 57%, S 43%; stretches S–O antisymmetrically"}, {"frequency_cm-1": 1298, "symmetry": "E", "area_percent_of_strongest": 7, "kinetic_energy_and_motion": "O 57%, S 43%; stretches S–O antisymmetrically"}, {"frequency_cm-1": 1302, "symmetry": "A1", "area_percent_of_strongest": 16, "kinetic_energy_and_motion": "O 58%, S 42%; stretches S–O antisymmetrically"}], "optical_modes_by_where_symmetry_allows_them": {"Raman and infrared": "16A1 + 33E", "neither Raman nor infrared": "17A2"}, "mean_electronic_permittivity": 2.54}, "structure": {"cell": {"a": 8.748, "c": 22.494}, "sites": [["Mg", "6a", 0, 0, -0.001], ["Zr", "6a", 0, 0, 0.2116], ["S", "18b", 0.0112, 0.2922, 0.1026], ["O", "18b", 0.0264, 0.2077, 0.7625], ["O", "18b", 0.0325, 0.2071, 0.0507], ["O", "18b", 0.1548, 0.4639, 0.8232], ["O", "18b", 0.1613, 0.4651, 0.1124]], "relaxed_in": "r²SCAN", "starting_structure": "a calculated one from the Materials Project"}, "ground_state": {"method": "r²SCAN", "program": "dft", "energy_above_hull_meV_per_atom": 0, "magnetic_order": "none"}, "notes_on_the_results": {"notes": ["Its lines under 50 cm⁻¹ aren't counted among the strongest, in the shares or in the efficiencies. They lie close to the laser's own line, and their areas go nearly as the inverse square of an unsure frequency. As calculated, and in percent of the strongest line above 50 cm⁻¹, the area is 9 at 24 cm⁻¹.", "For the three strongest lines above 50 cm⁻¹, the sites with at least 15% of the kinetic energy are: O1 (39%), S (35%) and O3 (26%) in the E line at 952 cm⁻¹; O2 (46%) and S (36%) in the A1 line at 1263 cm⁻¹; S (28%), O3 (21%) and O1 (15%) in the A1 line at 144 cm⁻¹. An element's sites are numbered in the structure's order.", "The lowest frequency is too near zero to tell whether the crystal would distort, since for such a vibration a real one under 32 cm⁻¹ can't be told from an imaginary one.", "An imaginary mode, A2 at 26i cm⁻¹, isn't Raman-active, and so isn't among the lines."]}, "run_times": {"this_property": ["r²SCAN DFPT Γ-point phonons, permittivity and Born charges with their ground state (34 atoms, 25 k-points, further k-points of its own for the field's response): 1.9 min on 16 vCPUs (AMD EPYC).", "r²SCAN DFPT Raman tensors and χ⁽²⁾ with their ground state (34 atoms, 2×2×2 k-mesh, further k-points of its own for the field's response): 64 s on 16 vCPUs (AMD EPYC).", "Together these used 48 vCPU-minutes."]}}